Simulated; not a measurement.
{"formula": "Zr8Fe2Ni", "space_group": "C2/m", "property": "plasma frequency and Fermi velocity", "method": {"name": "r²SCAN", "program": "The DFT code and BoltzTraP2 26.3.1", "known_error": "In our tests on 28 metals, its plasma frequencies missed the measured ones by 13% in the median and were mostly too high, most of all in the magnets Fe and FeSn, at 1.7 and 2.6 times the measured."}, "notes": ["BoltzTraP2 interpolated the bands from 956 irreducible k-points. The sums over the Fermi surface are at 300 K, without spin–orbit coupling. The plasma frequency is Drude's, unscreened. All electrons are taken to have one mean free path λ, which isn't calculated. Correlations that make electrons heavier are left out.", "These are the figures of the magnetic order that is given, and can change much with that order.", "The remaining notes are on the crystal's structure and ground state.", "r²SCAN puts the magnetic metals Cr, Fe and Co too low in energy beside many of their compounds, so one that has been made can seem unstable, most of all where that element is among its competing phases.", "r²SCAN can give a metal moments that are too large, or that the real one lacks, and can choose the wrong order."], "structure": {"cell": {"a": 16.508, "b": 4.68, "c": 5.96, "beta": 110.76}, "sites": [["Zr", "4i", 0.0924, 0, 0.4713], ["Zr", "4i", 0.1765, 0, 0.0126], ["Zr", "4i", 0.2993, 0, 0.6583], ["Zr", "4i", 0.4691, 0, 0.2186], ["Fe", "4i", 0.3358, 0, 0.2651], ["Ni", "2a", 0, 0, 0]], "relaxed_in": "r²SCAN", "starting_structure": "a calculated one from the Alexandria database"}, "values": {"plasma_frequency_eV": 1.88, "rms_fermi_velocity_1e5_m_per_s": 1.72, "resistivity_times_mean_free_path_1e-16_ohm_m2": 26.6, "lowest_plasma_frequency_eV": 1.55, "highest_plasma_frequency_eV": 2.22, "resistivity_times_mean_free_path_along_best_axis_1e-16_ohm_m2": 20.7, "resistivity_times_mean_free_path_along_worst_axis_1e-16_ohm_m2": 35.3}, "ground_state": {"method": "r²SCAN", "program": "dft", "energy_above_hull_meV_per_atom": 135, "magnetic_order": "antiferromagnetic"}, "notes_on_the_results": {"notes": ["The plasma frequency is 2.22 eV at 22° from c, 1.79 along b and 1.55 at 21° from [101], with a root mean square of 1.88. On their own k-mesh, these sums have 0.90 states per eV and atom at the Fermi level.", "The resistivity times λ is 20.7 × 10⁻¹⁶ Ω m² at 25° from c, 27.5 along b and 35.3 at 25° from [101], with a harmonic mean of 26.6."]}, "run_times": {"this_property": ["r²SCAN single point with band energies, 10 runs (22 atoms, 240 k-points, spin-polarised): from 1.8 min (bands at 54 k-points) to 4.4 min (bands at 320 k-points) on 16 vCPUs (AMD EPYC), summing to 30 min.", "BoltzTraP2, band interpolation and Boltzmann transport, 4 runs (22 atoms, 34 bands): from 4 s (54 irreducible k-points) to 9 s (956 irreducible k-points) on 4 vCPUs (AMD EPYC), summing to 23 s.", "Together these used 8.0 vCPU-hours."]}}